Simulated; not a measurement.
{"material": "P2₁3 CoSi(100) on I4/mmm WSi₂(001)", "family": "joints between two conductors", "design": {"substrate": "WSi2", "film": "CoSi", "fit": 1}, "method": "One abrupt interface between two stoichiometric slabs in vacuum, at 0 K, with the film strained to the substrate. Indices are on the axes of each space group's standard setting. Each crystal was relaxed beforehand in r²SCAN+rVV10 in VASP. The learned potential PET-MAD ranked its faces and endings, and with D3 chose the arrangement, and but for magnetic metals and some other magnets set the film's thinning and inner displacements and each slab's far face, which DFT holds as they are. r²SCAN+rVV10 in our DFT code (PAW, 480 eV, dipole correction) relaxed up to 6 Å on each side of the interface, and the same atoms of each slab alone, for up to three pairs of endings. The values are those of the pair with the highest work of separation less the cost of its two cuts, which is the potential's less what the bare slabs gain in DFT.", "check_against_measurements": {"summary": "The works were compared with published values for 30 pairs. The 6 pairs of solid elements, whose values rest on estimated surface energies, were 0.27 J/m² off (root mean square), but the 24 of a metal on a carbide, nitride or boride, mostly measured as liquid drops and then raised by 28% (the median by which the solid metals' calculated surface energies exceed their liquids' measured surface tensions), were 1.3 J/m² too high on average, and their differences hardly beat predicting none (1.15 against 1.26 J/m²). The work functions of 41 faces, nearly all of elements, were 0.31 eV off, and 0.11 eV too low on average. Works between other compounds, and the distance, are unchecked. About a fifth of the library was added after this comparison: most of its magnets, ordered alloys and semimetals, every crystal of over 24 atoms, and those with Pr, Nd or a noble gas.", "properties": {"work of separation": {"bar": "missed, with an error in a change of 1.18 J/m², against a bar of 0.45 and 1.44 for predicting no change", "least_change_taken_as_resolved": "1.45 J/m²"}, "contact potential": {"bar": "missed, with an error in a change of 0.41 eV, against a bar of 0.30 and 0.82 for predicting no change", "least_change_taken_as_resolved": "0.45 eV"}}}, "warnings": ["Nothing tests how far the two crystals would react in time, or whether this interface could be grown. Other faces, endings or oxygen contents can give very different values."], "substrate": {"formula": "WSi2", "space_group": "I4/mmm", "lattice_lengths_A": [3.204, 3.204, 7.795], "face": "(001)", "cells_in_the_ending": 1, "outer_planes_before_relaxing": "Si, W at 1.3 Å, Si at 2.6 Å", "on_the_relaxed_bare_face": "each element's outermost atom lies at a depth of 0.0 Å for Si and 1.2 Å for W", "bare_work_function_eV": 4.64}, "film": {"formula": "CoSi", "space_group": "P2_13", "lattice_lengths_A": [4.376, 4.376, 4.376], "face": "(100)", "cells_in_the_ending": 1, "outer_planes_before_relaxing": "CoSi, CoSi at 0.9 Å, CoSi at 2.2 Å", "on_the_relaxed_bare_face": "each element's outermost atom lies at a depth of 0.0 Å for Si and 0.0 Å for Co", "note": "The lattice lengths are the unstrained crystal's, and the bare levels the strained film's.", "bare_work_function_eV": 4.64}, "fit": "1 cell of CoSi(100) on 2 of WSi₂(001), with [001] along [110], in 20.5 Å² and 42 atoms; the film is strained by +3.5% and +3.5% in the plane and −2.1% along its normal", "values": {"work_of_separation_J_per_m2": 3.94, "shortest_distance_across_A": 2.17, "contact_potential_eV": -0.0}, "standard_errors": {}, "definitions": {"work_of_separation_J_per_m2": "The energy to part the interface into two relaxed slabs, with the film still strained.", "shortest_distance_across_A": "The shortest distance between an atom of the substrate and one of the film.", "contact_potential_eV": "The film's work function less the substrate's, on the bare faces that join."}, "search": ["the learned potential PET-MAD, with D3's dispersion, relaxed 32 placings, and has a work of separation of 3.87 J/m² for this one", "WSi₂ ends, before relaxing and in one cell of its face, in Si, W at 1.3 Å, Si at 2.6 Å", "CoSi ends, before relaxing and in one cell of its face, in CoSi, CoSi at 0.9 Å, CoSi at 2.2 Å", "CoSi is chiral, and the search may have laid it in either hand"], "other_endings": [], "bonding": "shortest distance across 2.17 Å (Co–Si, the film's atom first); contacts within 1.17 times their covalent radii and 0.7 Å of both atoms' shortest: Co–Si 9.7 per nm² at 2.17–2.29 Å, Si–Si 4.9 per nm² at 2.53 Å, Si–W 4.9 per nm² at 2.78 Å", "structure": {"cell_A": [[3.204, 3.204, 0.0], [-3.204, 3.204, 0.0], [0.0, 0.0, 38.4]], "symbols": "Si W Si Si W Si Si W Si Si W Si Si W Si Si W Si Co Si Si Co Co Si Si Co Co Si Si Co Co Si Si Co Co Si Si Co Co Si Si Co", "substrate_atoms": 18, "positions_from_the_learned_potential_A": [[-1.6, 4.8, 7.6], [-3.2, 3.2, 8.87], [-1.6, 4.8, 10.12], [-3.2, 3.2, 11.43], [-1.6, 4.81, 12.72], [-3.2, 3.2, 14.01], [1.6, 1.6, 15.34], [3.18, 3.2, 16.59], [-1.64, 4.72, 17.96], [-1.6, 1.6, 7.6], [0.0, 3.2, 8.87], [-1.6, 1.6, 10.12], [0.0, 3.2, 11.43], [1.6, 4.81, 12.72], [0.0, 3.2, 14.02], [-1.59, 1.61, 15.3], [0.0, 3.21, 16.59], [-1.56, 1.63, 17.78], [-0.32, 1.85, 30.74], [-1.33, 3.99, 30.8], [1.25, 3.49, 30.2], [0.3, 5.67, 29.98], [1.27, 1.57, 28.72], [-0.96, 2.49, 28.72], [2.83, 3.09, 27.94], [0.55, 4.08, 27.86], [-0.36, 1.79, 26.64], [-1.37, 4.08, 26.6], [1.25, 3.5, 25.79], [0.33, 5.7, 25.75], [1.26, 1.58, 24.51], [-0.94, 2.5, 24.47], [2.84, 3.09, 23.67], [0.55, 4.09, 23.61], [-0.35, 1.79, 22.39], [-1.36, 4.08, 22.34], [1.26, 3.49, 21.56], [0.31, 5.72, 21.49], [1.24, 1.58, 20.25], [-0.97, 2.46, 20.19], [2.84, 3.17, 19.35], [0.5, 4.09, 19.49]], "relaxed_positions_A": [[-1.6, 4.8, 7.6], [-3.2, 3.2, 8.87], [-1.6, 4.8, 10.12], [-3.2, 3.2, 11.43], [-1.6, 4.81, 12.72], [-3.21, 3.2, 14.01], [1.59, 1.6, 15.35], [3.18, 3.2, 16.61], [-1.64, 4.75, 17.98], [-1.6, 1.6, 7.6], [0.0, 3.2, 8.87], [-1.6, 1.6, 10.12], [0.0, 3.2, 11.43], [1.6, 4.81, 12.72], [-0.0, 3.21, 14.02], [-1.59, 1.62, 15.32], [0.0, 3.23, 16.63], [-1.55, 1.65, 17.78], [-0.25, 1.82, 30.79], [-1.26, 3.95, 30.85], [1.32, 3.46, 30.25], [0.37, 5.64, 30.03], [1.34, 1.53, 28.77], [-0.89, 2.46, 28.77], [2.9, 3.05, 27.98], [0.62, 4.04, 27.9], [-0.29, 1.76, 26.69], [-1.3, 4.05, 26.64], [1.32, 3.47, 25.84], [0.4, 5.66, 25.79], [1.33, 1.54, 24.56], [-0.87, 2.47, 24.51], [2.92, 3.05, 23.71], [0.63, 4.06, 23.66], [-0.28, 1.76, 22.42], [-1.29, 4.06, 22.36], [1.33, 3.47, 21.59], [0.38, 5.68, 21.51], [1.3, 1.59, 20.26], [-0.89, 2.45, 20.21], [2.93, 3.16, 19.37], [0.58, 4.08, 19.51]], "largest_force_eV_per_A": 0.025}, "run_times": ["structure search with the learned potential PET-MAD and D3 (42 atoms): 167 s on 16 vCPUs (Intel Xeon).", "r²SCAN+rVV10 relaxation of a slab in our DFT code, 3 runs (18 to 42 atoms): 22 to 70 s each on 16 vCPUs (AMD EPYC).", "r²SCAN+rVV10 single point of a slab in our DFT code, 3 runs (18 to 42 atoms): 16 to 76 s each on 16 vCPUs (AMD EPYC)."]}